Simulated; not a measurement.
{"what": "The passage of one Pd atom through monolayer 1H-MoS₂ with no defect, at 4% biaxial tension.", "series": ["Metals through monolayer 1H-MoS₂ with no defect, at 4% biaxial tension (the metal changes)", "Pd through monolayer 1H-MoS₂ with no defect, under biaxial tension (the strain changes)"], "method": "Plane-wave PAW DFT in our DFT code, with a smooth cutoff about 450 eV, Gaussian smearing of 0.01 eV, a dipole correction and a search for lower electronic states at each minimum and top. Structures, and every value that names no other method, are from r²SCAN+rVV10 on Γ alone, at its own lattice constant. The values of HSE06+rVV10, rev-vdW-DF2, RPBE are single points at those structures, and not their own minima or saddles. HSE06's rVV10 has our DFT code's own fitted damping. RPBE has no dispersion. Each value under energies includes the change that r²SCAN+rVV10 gave on a Γ-centred 3×3 k-mesh. The periodic cell is neutral, with one guest, and the sheet free-standing, with no substrate, metal film or field. Energies are static, with no zero-point or thermal terms, and with collinear spin and no spin–orbit coupling.", "search": "The learned potential PET-MAD-S 1.6 proposed the structures: it dropped the atom on up to ten spots of each face (or of one, where they're alike) and put it at 16 random places in the sheet, all within 2.5 Å of the cell's middle, and relaxed 3 ways through, of which 1 had its minima relaxed in DFT. The minima and tops given here were then relaxed in r²SCAN+rVV10, with every atom free and the cell fixed, the tops by a climbing elastic band. The atom was also dropped on any of the usual sites that those lacked in r²SCAN+rVV10 itself. The path is the lowest over all those hops, which may be joined through copies by symmetry. Hops that looked far lower than the highest weren't climbed. No path was tried on which the atom stays behind in place of one of the sheet's, so a lower route may exist.", "lab_check": "The barriers are unchecked, as we found no measured one for a metal's passage through a known opening. Against related measurements, mostly on supported sheets or bulk crystals, r²SCAN+rVV10 missed two of our marks. Taking a top under the free atom's energy plus 0.3 eV as passable, it gave 4 of 5 reported outcomes (3 of them inferred with DFT's help), but not the only one that was blocked, Au at bilayer silica. For K on graphene it gave a binding 46% (0.46 eV) stronger, and a height just over 7% lower, than those on graphite, against marks of 25% and 7%. It met our marks on 6 bond lengths in graphene's holes (1.2% off on average; 4 are EXAFS fits of N-doped carbon powders) and on adatoms' sites and magnetism (5 of 6 right, but not Co's site).", "known_errors": "The search can miss a lower path or minimum. A second one, with other random starts and twice the effort, moved 5 of 58 random cases' barriers by over 0.1 eV: one down by 0.4 eV (53%), and four up by 8 to 14%. Another learned potential led DFT to a barrier over 0.1 eV lower in 2 of 27 (by 4 to 5%), and to such a deeper minimum in 1 of 28 (by 7% of its binding). Cells about twice as large moved 10 barriers by 0.05 eV on average (1.5% of their mean, but 45% of the smallest), and their binding energies by up to 7%, though the cases that depend most on the k-mesh weren't among them. In 4 cases VASP, on the same structures, differed by up to 0.02 eV in the barrier (at most 8%) and up to 0.13 eV in the binding energy (29% of that one).", "definitions": "A minimum counts if the guest has pulled none of the sheet's atoms from its place, or else only where no other was found. A landing is the lowest such one that an atom dropped from that side relaxed into, which can lie within the sheet, or at which the proposed paths stopped at over 2.1 Å from the middle on that side, if the way from there has the same top. A barrier is the path's top over that landing, so it leaves out the energy to get away again afterwards. The binding energy is the free atom's and the empty sheet's, less that of the deepest minimum that counts, which needn't lie on the path. A height is over the sheet's middle plane, as that lies about the atom. The solid metal is fcc Pd.", "empty_sheet": {"cell": "Mo27S54", "unstrained_lattice_constant_A": 3.172, "faces_are_alike": true, "widest_straight_channel_radius_to_the_nuclei_A": 1.9, "cell_moment_muB": {"r²SCAN+rVV10": 0.0, "HSE06+rVV10": 0.0, "rev-vdW-DF2": 0.0, "RPBE": 0.0}, "highest_filled_and_lowest_empty_level_from_the_upper_vacuum_eV": {"r²SCAN+rVV10": [-5.91, -5.02], "HSE06+rVV10": [-6.21, -4.96]}}, "free_atom_moment_muB": {"r²SCAN+rVV10": 0.0, "HSE06+rVV10": 0.0, "rev-vdW-DF2": 0.0, "RPBE": 0.0}, "outcome": "In r²SCAN+rVV10 the cell's moment is 0 μB at the upper landing and 2 at the top, so the barrier assumes that the spin changes freely on the way.", "energies": {"barrier_from_above_eV": {"r²SCAN+rVV10": 3.12, "HSE06+rVV10": 2.91, "rev-vdW-DF2": 3.2, "RPBE": 3.46}, "binding_energy_eV": {"r²SCAN+rVV10": 2.89, "HSE06+rVV10": 2.38, "rev-vdW-DF2": 2.57, "RPBE": 1.76}, "top_over_the_free_atom_eV": {"r²SCAN+rVV10": 0.23, "HSE06+rVV10": 0.53, "rev-vdW-DF2": 0.63, "RPBE": 1.7}, "deepest_minimum_over_the_solid_metal_eV": {"r²SCAN+rVV10": 1.55}, "top_over_the_solid_metal_eV": {"r²SCAN+rVV10": 4.67}}, "agreement": {"barrier_from_above": "The 4 functionals span 0.55 eV (18% of r²SCAN+rVV10's value), and agree on the sign.", "binding_energy": "The 4 functionals span 1.13 eV (39% of r²SCAN+rVV10's value), and agree on the sign.", "top_over_the_free_atom": "The 4 functionals span 1.47 eV (639% of r²SCAN+rVV10's value), and agree on the sign."}, "rates": {"about": "log₁₀ of the passages a second of an atom at the upper landing, by Arrhenius's law with an assumed, and not calculated, attempt frequency of 10¹³ per second. It leaves out getting away on the far side, and the atom's leaving by easier ways.", "at_100_C": {"r²SCAN+rVV10": -29.1, "HSE06+rVV10": -26.3, "rev-vdW-DF2": -30.2, "RPBE": -33.7, "spread_in_decades": 7.4}, "at_400_C": {"r²SCAN+rVV10": -10.4, "HSE06+rVV10": -8.8, "rev-vdW-DF2": -11.0, "RPBE": -12.9, "spread_in_decades": 4.1}}, "landing_from_above": {"height_A": 2.72, "nearest_neighbours_A": {"S": [2.34, 2.34, 2.34], "Mo": [2.72]}, "guest_hirshfeld_moment_muB": 0.0, "guest_bader_charge_e": 0.22, "largest_move_of_a_sheet_atom_A": 0.12, "cell_moment_muB": {"r²SCAN+rVV10": 0.0, "HSE06+rVV10": 0.0, "rev-vdW-DF2": 0.0, "RPBE": 0.0}, "highest_filled_and_lowest_empty_level_from_the_upper_vacuum_eV": {"r²SCAN+rVV10": [-5.65, -4.84], "HSE06+rVV10": [-5.97, -4.79]}}, "top_of_the_path": {"height_A": 1.39, "nearest_neighbours_A": {"S": [2.24, 2.26, 2.62], "Mo": [2.56, 2.82, 2.9]}, "guest_hirshfeld_moment_muB": 0.07, "guest_bader_charge_e": 0.05, "sheet_bonds_opened": ["Mo–S from 2.44 to 4.10 Å", "Mo–S from 2.44 to 3.20 Å"], "largest_move_of_a_sheet_atom_A": 1.15, "cell_moment_muB": {"r²SCAN+rVV10": 2.0, "HSE06+rVV10": 2.0, "rev-vdW-DF2": 2.0, "RPBE": 2.0}, "highest_filled_and_lowest_empty_level_from_the_upper_vacuum_eV": {"r²SCAN+rVV10": [-5.76, -5.35], "HSE06+rVV10": [-6.07, -5.21]}, "energy_of_bending_the_sheet_alone_eV": 5.29}, "path": {"about": "From above to below, in r²SCAN+rVV10, without the finer mesh. Energies count from the landing from above, and the images' include the smearing's entropy.", "steps": [{"minimum_eV": 0.0, "height_A": 2.72, "nearest_neighbours_A": {"S": [2.34, 2.34, 2.34], "Mo": [2.72]}}, {"hop": "climbed", "top_eV": 3.04, "images_height_A": [2.72, 2.92, 2.71, 2.15, 1.62, 1.39, 0.92, 0.41, 0.0], "images_eV": [0.0, 0.45, 0.39, 0.78, 1.72, 3.04, 2.95, 2.84, 2.74], "images_cell_moment_muB": [0.0, 0.0, 0.0, 0.0, 0.0, 2.0, 0.0, 0.0, 0.0], "its_dips_relaxed": [{"minimum_eV": 0.38, "height_A": 2.61, "nearest_neighbours_A": {"S": [2.31, 2.31, 2.31]}}]}, {"minimum_eV": 2.74, "height_A": 0.0, "nearest_neighbours_A": {"S": [2.28, 2.28, 2.43, 2.43], "Mo": [2.48, 2.67, 2.73]}}, {"hop": "a copy of another by symmetry", "top_eV": 3.04, "images_height_A": [-0.0, -0.41, -0.92, -1.39, -1.62, -2.15, -2.71, -2.92, -2.72], "images_eV": [2.74, 2.84, 2.95, 3.04, 1.72, 0.78, 0.39, 0.45, 0.0], "images_cell_moment_muB": [0.0, 0.0, 0.0, 2.0, 0.0, 0.0, 0.0, 0.0, 0.0], "its_dips_relaxed": [{"minimum_eV": 0.38, "height_A": -2.61, "nearest_neighbours_A": {"S": [2.31, 2.31, 2.31]}}]}, {"minimum_eV": 0.0, "height_A": -2.72, "nearest_neighbours_A": {"S": [2.34, 2.34, 2.34], "Mo": [2.72]}}]}, "structures": {"about": "Cartesian positions in Å, from r²SCAN+rVV10, of the guest and of 24 of the sheet's atoms about its way.", "cell": [[14.847, 8.572, 0.0], [-14.847, 8.572, 0.0], [0.0, 0.0, 17.0]], "empty": ["Mo 3.30 1.90 0.00", "Mo 0.00 1.90 0.00", "S 1.65 0.95 1.52", "S 1.65 0.95 -1.52", "S 0.00 3.81 1.52", "S 0.00 3.81 -1.52", "Mo -3.30 -3.81 0.00", "S -1.65 -4.76 1.52", "S -1.65 -4.76 -1.52", "Mo 0.00 -3.81 0.00", "Mo -1.65 -0.95 0.00", "S 0.00 -1.90 1.52", "S 0.00 -1.90 -1.52", "Mo 1.65 -0.95 0.00", "S 3.30 -1.91 1.52", "S 3.30 -1.91 -1.52", "Mo -4.95 -0.95 0.00", "S -3.30 -1.90 1.52", "S -3.30 -1.90 -1.52", "S -4.95 0.95 1.52", "S -4.95 0.95 -1.52", "Mo -3.30 1.91 0.00", "S -1.65 0.95 1.52", "S -1.65 0.95 -1.52"], "landing_from_above": ["Pd -1.65 -0.95 2.78", "Mo 3.30 1.91 0.00", "Mo 0.01 1.92 0.01", "S 1.66 0.96 1.52", "S 1.65 0.95 -1.51", "S 0.01 3.83 1.52", "S 0.00 3.81 -1.52", "Mo -3.31 -3.83 0.01", "S -1.65 -4.78 1.52", "S -1.65 -4.76 -1.51", "Mo 0.01 -3.83 0.01", "Mo -1.65 -0.95 0.07", "S 0.09 -1.96 1.58", "S -0.02 -1.89 -1.47", "Mo 1.67 -0.95 0.01", "S 3.32 -1.91 1.52", "S 3.30 -1.90 -1.52", "Mo -4.97 -0.95 0.01", "S -3.39 -1.96 1.58", "S -3.28 -1.89 -1.47", "S -4.96 0.96 1.52", "S -4.95 0.95 -1.51", "Mo -3.31 1.92 0.01", "S -1.65 1.06 1.58", "S -1.65 0.93 -1.47"], "top_of_the_path": ["Pd -0.59 -0.33 1.54", "Mo 3.29 1.88 0.06", "Mo 0.02 2.13 0.13", "S 1.68 0.96 1.64", "S 1.59 0.89 -1.33", "S 0.03 4.05 1.56", "S 0.04 3.91 -1.50", "Mo -3.39 -3.92 -0.01", "S -1.66 -4.80 1.51", "S -1.63 -4.74 -1.50", "Mo 0.11 -3.92 0.06", "Mo -2.64 -0.37 0.00", "S 0.44 -2.32 1.88", "S -0.08 -1.91 -1.17", "Mo 1.77 -1.09 0.21", "S 3.48 -2.02 1.59", "S 3.30 -1.94 -1.47", "Mo -5.15 -1.19 -0.02", "S -3.48 -2.06 1.53", "S -3.45 -2.01 -1.54", "S -4.79 0.84 1.42", "S -4.81 0.84 -1.50", "Mo -3.26 2.21 -0.03", "S -1.75 1.57 1.73", "S -1.59 1.23 -1.48"]}, "run_times": ["relaxation with r²SCAN+rVV10 in our DFT code (3 atoms): 6 s on 8 vCPUs (AMD EPYC).", "starting structures, relaxed by the learned potential PET-MAD-S 1.6 (81 atoms): 59 s on 4 vCPUs (AMD EPYC).", "r²SCAN+rVV10 relaxations in our DFT code, with searches for lower electronic states, 9 runs (81 to 82 atoms): 90 to 1,333 s each on 16 vCPUs (AMD EPYC, Intel Xeon).", "a search for resting places and paths, by the learned potential PET-MAD-S 1.6 (82 atoms): 404 s on 8 vCPUs (Intel Xeon).", "r²SCAN+rVV10 climbing elastic band in our DFT code, with a search for lower electronic states at its top (82 atoms): 1,515 s on 16 vCPUs (AMD EPYC).", "single points in our DFT code, with searches for lower electronic states, by r²SCAN+rVV10, rev-vdW-DF2, RPBE, 4 runs (1 to 82 atoms): 143 to 1,905 s each on 16 vCPUs (AMD EPYC, Intel Xeon).", "HSE06+rVV10 single point in our DFT code, started from r²SCAN+rVV10's, with searches for lower electronic states, 2 runs (82 atoms): 44 to 70 s each on one H100.", "single points in our DFT code, with searches for lower electronic states, by r²SCAN+rVV10 (81 atoms): 478 s on 16 vCPUs (AMD EPYC).", "HSE06+rVV10 single point in our DFT code, started from r²SCAN+rVV10's, with searches for lower electronic states, 2 runs (1 to 81 atoms): 25 to 32 s each on one H200.", "r²SCAN+rVV10 relaxation of the solid metal in our DFT code (1 atoms): 8 s on 8 vCPUs (AMD EPYC)."]}